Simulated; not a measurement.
{"formula": "MnSn2SbO8", "space_group": "Cmmm", "property": "altermagnetism and spin splitting", "method": {"name": "r²SCAN+U (U = 1.7 eV on Mn)", "program": "dft", "known_error": "Its classing of a given order agreed with a second analysis for all 137 antiferromagnets in our tests, so it is as sure as the calculated order and structure."}, "notes": ["These values belong to the calculated collinear order, which may well not be the real one, and another order would have others.", "In the calculated order, spins are opposed in half of the Mn–Mn pairs at 4.65 Å and in all at 6.39 Å. The real crystal's pattern can be another.", "The values leave out spin–orbit coupling.", "The remaining notes are on the crystal's structure and ground state.", "In our tests on oxides, the gap in r²SCAN with a U missed measured ones by 0.5 eV on average, and was about as often too wide as too narrow.", "r²SCAN+U can choose the wrong magnetic order, or give one to a crystal that really has none."], "values": {"is_altermagnet": false, "largest_spin_moment_within_a_sphere_μB": 3.37}, "structure": {"cell": {"a": 6.518, "b": 6.628, "c": 6.387}, "sites": [["Mn", "2a", 0, 0, 0], ["Sn", "4l", 0, 0.5, 0.2464], ["Sb", "2d", 0, 0, 0.5], ["O", "4g", 0.2959, 0, 0], ["O", "4h", 0.3023, 0, 0.5], ["O", "8n", 0, 0.1915, 0.2607]], "relaxed_in": "r²SCAN+U (U = 1.7 eV on Mn)", "starting_structure": "a calculated one from the Alexandria database"}, "ground_state": {"method": "r²SCAN+U", "program": "dft", "energy_above_hull_meV_per_atom": 18, "magnetic_order": "antiferromagnetic"}, "notes_on_the_results": {"notes": ["It isn't an altermagnet, since a translation takes one spin's atoms to the other's, which makes the two spins' bands the same at every k-point. None of the orders that were searched is one."]}}